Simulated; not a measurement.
{"formula": "CsRb2Te2", "space_group": "Cmcm", "property": "electric field gradients and quadrupole couplings", "method": {"name": "r²SCAN+rVV10", "program": "dft", "known_error": "In our tests on 74 crystals, 83 quadrupole couplings of various elements lay typically 10% from the measured ones, and within 25% four times in five, though small ones can be far off."}, "notes": ["The gradients are for atoms at rest. Vzz is the tensor's principal value of largest size. A coupling is the size of eQVzz/h, for the isotope's tabulated quadrupole moment Q (Stone, IAEA, INDC(NDS)-0833, 2021). A site's number counts its element's sites in the structure's order.", "Spin–orbit coupling is left out, which can move the gradients at and beside Te. In our tests it moved some heavy elements' by next to nothing, and Bi's in Bi₂Se₃ by over half."], "caution": "Some of these results are doubtful; see the notes after them.", "values": {"sites": {"Cs": {"Vzz_1e21_V_per_m2": 4.59, "asymmetry": 0.25, "isotope": "133Cs", "quadrupole_coupling_size_MHz": 0.381, "highest_NQR_line_MHz": 0.081}, "Rb1": {"Vzz_1e21_V_per_m2": 4.19, "asymmetry": 0.64, "Vzz_axis": "along c", "isotope": "87Rb", "quadrupole_coupling_size_MHz": 13.5, "highest_NQR_line_MHz": 7.21}, "Rb2": {"Vzz_1e21_V_per_m2": -2.79, "asymmetry": 0.06, "Vzz_axis": "along b", "isotope": "87Rb", "quadrupole_coupling_size_MHz": 9.0, "highest_NQR_line_MHz": 4.5}, "Te1": {"Vzz_1e21_V_per_m2": 65.1, "asymmetry": 0.3}, "Te2": {"Vzz_1e21_V_per_m2": -2.1, "asymmetry": 0.42}}}, "structure": {"cell": {"a": 5.527, "b": 30.32, "c": 5.757}, "sites": [["Cs", "4c", 0, 0.1404, 0.25], ["Rb", "4c", 0, 0.4439, 0.25], ["Rb", "4c", 0, 0.7485, 0.25], ["Te", "4c", 0, 0.016, 0.25], ["Te", "4c", 0, 0.3238, 0.25]], "relaxed_in": "r²SCAN+rVV10", "starting_structure": "a calculated one from the Alexandria database"}, "ground_state": {"method": "r²SCAN+rVV10", "program": "dft", "energy_above_hull_meV_per_atom": 75, "magnetic_order": "none"}, "notes_on_the_results": {"notes": ["At Cs, Te1 and Te2, a coarser mesh of k-points may change the gradient by up to a quarter, or by 0.04 × 10²¹ V/m² where it is small.", "The remaining notes are on the crystal's structure and ground state.", "The crystal's relaxation began in space group P2_1/m with 10 atoms in the primitive cell, and ended within 0.03 Å of the higher symmetry of space group Cmcm.", "The ground state's bands, in r²SCAN+rVV10, touch or overlap only slightly, and that functional can close a real gap."]}, "run_times": {"this_property": ["r²SCAN+rVV10 single point with electric field gradients, 2 runs (10 atoms): 37 s (420 k-points) and 50 s (840 k-points) on 16 vCPUs (Intel Xeon)."]}}